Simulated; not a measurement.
{"formula": "MgZnS2", "space_group": "Pmn2_1", "property": "dielectric response", "method": {"name": "r²SCAN perturbation theory, at 0 K", "program": "dft", "known_error": "In our tests against measurements, in r²SCAN, electronic permittivities of main-group and closed-shell compounds were typically 4% too high (65 crystals), and static ones under 20 were 4% off (85, mostly measured at room temperature)."}, "notes": ["The indices and the reflectance, at normal incidence, hold well below the gap and above the vibrations, and the polarisability is by Clausius and Mossotti's relation. A single permittivity is a mean over directions, and the single index and the reflectance follow from the mean electronic permittivity. The principal indices are listed lowest first, and the birefringence is their spread.", "Tensors have x along a and y in the plane of a and b, and a Born tensor is that of the atom at its site's listed position, with a row for each direction of the field. An element's sites are numbered in the structure's order.", "The listed frequencies are harmonic, at Γ and transverse, with each degenerate set given once. Stability away from Γ wasn't calculated.", "The static permittivity is for a cell that keeps its shape, so it leaves out any part from a piezoelectric strain.", "The remaining notes are on the crystal's structure and ground state.", "The gap in r²SCAN is typically 20 to 30% too narrow, by our tests."], "caution": "Some of these results are doubtful; see the notes after them.", "structure": {"cell": {"a": 3.906, "b": 6.812, "c": 6.344}, "sites": [["Mg", "2a", 0, 0.0871, 0], ["Zn", "2a", 0, 0.4197, 0.4992], ["S", "2a", 0, 0.0943, 0.6158], ["S", "2a", 0, 0.427, 0.1282]], "relaxed_in": "r²SCAN", "starting_structure": "a calculated one from the Alexandria database"}, "values": {"static_permittivity": 7.41, "electronic_permittivity": 4.52, "ionic_permittivity": 2.9, "refractive_index": 2.13, "principal_refractive_indices": [2.105, 2.129, 2.142], "birefringence": 0.036, "reflectance_below_the_gap": 0.13, "electronic_polarisability_Å3_per_formula_unit": 10.9, "static_permittivity_tensor": [[7.36, 0, 0], [0, 7.13, 0], [0, 0, 7.75]], "electronic_permittivity_tensor": [[4.53, 0, 0], [0, 4.43, 0], [0, 0, 4.59]], "born_charges_e": [{"site": "Mg", "mean": 1.93, "tensor": [[1.82, 0, 0], [0, 2.01, -0.14], [0, 0.06, 1.95]]}, {"site": "Zn", "mean": 1.98, "tensor": [[2.03, 0, 0], [0, 1.85, -0.13], [0, 0.07, 2.05]]}, {"site": "S1", "mean": -1.93, "tensor": [[-1.77, 0, 0], [0, -2.1, 0.08], [0, 0.03, -1.93]]}, {"site": "S2", "mean": -1.97, "tensor": [[-2.08, 0, 0], [0, -1.75, 0.08], [0, 0.04, -2.08]]}], "infrared_active_frequencies_cm-1": [78, 78, 112, 134, 209, 210, 258, 261, 270, 293, 300, 318, 343, 348, 348, 353, 353], "permittivity_that_each_adds": [0.01, 0.0, 0.03, 0.01, 0.0, 0.1, 0.16, 0.57, 0.53, 0.05, 0.19, 0.06, 0.28, 0.03, 0.43, 0.07, 0.36], "other_optical_frequencies_cm-1": [77, 111, 273, 352], "highest_polar_longitudinal_frequency_cm-1": 416}, "ground_state": {"method": "r²SCAN", "program": "dft", "energy_above_hull_meV_per_atom": 26, "magnetic_order": "none"}, "notes_on_the_results": {"notes": ["The k-mesh may be coarse for the vibrations. It wasn't refined further, since a small error in their forces would change the static permittivity by under 4%.", "Of the 2.90 that the ions add to the mean permittivity, 0.57 comes from the vibration at 261 cm⁻¹ (kinetic energy 71% S and 29% Zn), 0.53 from that at 270 cm⁻¹ (74% S and 24% Zn) and 0.43 from that at 348 cm⁻¹ (59% Mg and 41% S). The lowest vibration that adds 0.1 or more is at 210 cm⁻¹ (64% Zn, 21% S and 15% Mg), and adds 0.10. The polar vibrations' mean frequency, weighted by what each adds and taken over inverse squares, is 292 cm⁻¹. That leaves out those under 210 cm⁻¹, which together add only 0.05.", "The lowest optical vibration's kinetic energy is 65% Zn and 28% S, and the highest one's 56% Mg and 44% S."]}, "run_times": {"this_property": ["r²SCAN DFPT Γ-point phonons, permittivity and Born charges with their ground state (8 atoms, 54 k-points, further k-points of its own for the field's response): 20 s on 16 vCPUs (AMD EPYC)."]}}